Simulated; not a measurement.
{"series": "CCO*, on the clean faces of conductors", "what_changes": "the face", "about": "These values are gathered from the members' own records, and the series may have further members that aren't given here. A pair of members is compared in the methods that have both. The methods disagree on it if two put it in opposite orders, each by more than any stated margin, and it's otherwise too close to tell if one is within that margin. Signs are counted likewise. A percentage is null where the mean size is within the margin. Agreement between methods doesn't show that they're right.", "quantities": [{"quantity": "the energy of 2 CH4(g) + H2O(g) → CCO* + 5 H2(g), in eV", "methods_and_checks": ["Plane-wave PAW DFT. rev-vdW-DF2 made the structures and vibrations, from starts that learned potentials proposed, and r²SCAN+rVV10, optB88-vdW and RPBE are single points on those structures. optB88-vdW is close kin to rev-vdW-DF2, so their agreement shows little, and RPBE has no dispersion, so it binds large fragments too weakly. A star marks what is adsorbed. Each fragment is alone in its cell on a clean face, where a film that grows is crowded and rough. Energies are electronic, with no zero-point energy unless they say so. Against 9 binding energies of H, O and small molecules on Ru, Rh and Ir, derived from measurements, the mean absolute error was 0.33 eV (29% of the mean size) in rev-vdW-DF2, 0.49 (43%) in r²SCAN+rVV10, 0.33 (29%) in optB88-vdW and 0.29 (25%) in RPBE. In rev-vdW-DF2, all of them were too strong. RPBE's error is mostly that of NH₃ and two alkanes, which it binds too weakly or not at all. In rev-vdW-DF2, 7 differences between them of over 0.2 eV (0.61 on average) were 25% off, and 100% had the right sign. So rev-vdW-DF2 missed our pass mark (0.2 eV and 25%, with differences under 50% off and 85% right in sign). Trends between faces are barely tested. No measured case had a halogen, a precursor or a large ligand, or was on Mo or a compound. No measured case had B, Si, P, a bare cluster or a C–C scission, and the error in an energy of formation grows with each atom."], "members": [{"member": "Co(0001)", "rev-vdW-DF2": 2.98, "r²SCAN+rVV10": 3.49, "optB88-vdW": 2.92, "RPBE": 3.65}, {"member": "Cu(111)", "rev-vdW-DF2": 3.77, "r²SCAN+rVV10": 4.0, "optB88-vdW": 3.68, "RPBE": 4.35}, {"member": "Ir(100)", "rev-vdW-DF2": 2.36, "r²SCAN+rVV10": 2.64, "optB88-vdW": 2.38, "RPBE": 3.05}, {"member": "Ir(111)", "rev-vdW-DF2": 2.71, "r²SCAN+rVV10": 3.04, "optB88-vdW": 2.69, "RPBE": 3.36}, {"member": "Ir(211)", "rev-vdW-DF2": 2.63, "r²SCAN+rVV10": 2.87, "optB88-vdW": 2.7, "RPBE": 3.44}, {"member": "Mo(110)", "rev-vdW-DF2": 1.95, "r²SCAN+rVV10": 2.22, "optB88-vdW": 1.95, "RPBE": 2.77}, {"member": "Mo(111)", "rev-vdW-DF2": 1.29, "r²SCAN+rVV10": 1.53, "optB88-vdW": 1.38, "RPBE": 2.26}, {"member": "Mo(321)", "rev-vdW-DF2": 1.48, "r²SCAN+rVV10": 1.69, "optB88-vdW": 1.51, "RPBE": 2.46}, {"member": "Ni(111)", "rev-vdW-DF2": 2.99, "r²SCAN+rVV10": 3.4, "optB88-vdW": 2.93, "RPBE": 3.63}, {"member": "Pt(111)", "rev-vdW-DF2": 2.95, "r²SCAN+rVV10": 3.19, "optB88-vdW": 2.95, "RPBE": 3.68}, {"member": "Rh(100)", "rev-vdW-DF2": 2.35, "r²SCAN+rVV10": 2.63, "optB88-vdW": 2.35, "RPBE": 3.06}, {"member": "Rh(111)", "rev-vdW-DF2": 2.8, "r²SCAN+rVV10": 3.14, "optB88-vdW": 2.76, "RPBE": 3.44}, {"member": "Rh(211)", "rev-vdW-DF2": 2.47, "r²SCAN+rVV10": 2.71, "optB88-vdW": 2.52, "RPBE": 3.3}, {"member": "Ru(0001)", "rev-vdW-DF2": 2.46, "r²SCAN+rVV10": 2.79, "optB88-vdW": 2.42, "RPBE": 3.12}, {"member": "Ru(10-11)", "rev-vdW-DF2": 2.05, "r²SCAN+rVV10": 2.36, "optB88-vdW": 2.05, "RPBE": 2.76}, {"member": "Ru(10-15)", "rev-vdW-DF2": 2.08, "r²SCAN+rVV10": 2.31, "optB88-vdW": 2.15, "RPBE": 3.03}, {"member": "RuAl(110)", "rev-vdW-DF2": 2.87, "r²SCAN+rVV10": 3.23, "optB88-vdW": 2.81, "RPBE": 3.49}, {"member": "W(110)", "rev-vdW-DF2": 1.7, "r²SCAN+rVV10": 1.85, "optB88-vdW": 1.75, "RPBE": 2.53}, {"member": "η₂-CuAl(001)", "rev-vdW-DF2": 3.14, "r²SCAN+rVV10": 3.6, "optB88-vdW": 2.9, "RPBE": 3.83}], "agreement": {"margin": 0.05, "all methods but RPBE": {"on_each_member's_sign": {"agree": 19, "disagree": 0}, "on_each_pair's_order": {"agree": 157, "disagree": 1, "too_close_to_tell": 13}}, "all methods": {"on_each_member's_sign": {"agree": 19, "disagree": 0}, "on_each_pair's_order": {"agree": 152, "disagree": 2, "too_close_to_tell": 17}}, "r²SCAN+rVV10 against rev-vdW-DF2": {"on_each_member's_sign": {"agree": 19, "disagree": 0}, "on_each_pair's_order": {"agree": 163, "disagree": 0, "too_close_to_tell": 8}, "mean_difference": 0.298, "mean_absolute_difference_as_percent_of_the_mean_size": 12.0, "mean_absolute_difference_in_changes_between_members_as_percent_of_their_mean_size": 14.1}, "optB88-vdW against rev-vdW-DF2": {"on_each_member's_sign": {"agree": 19, "disagree": 0}, "on_each_pair's_order": {"agree": 159, "disagree": 0, "too_close_to_tell": 12}, "mean_difference": -0.0121, "mean_absolute_difference_as_percent_of_the_mean_size": 2.1, "mean_absolute_difference_in_changes_between_members_as_percent_of_their_mean_size": 11.3}, "RPBE against rev-vdW-DF2": {"on_each_member's_sign": {"agree": 19, "disagree": 0}, "on_each_pair's_order": {"agree": 158, "disagree": 1, "too_close_to_tell": 12}, "mean_difference": 0.746, "mean_absolute_difference_as_percent_of_the_mean_size": 30.2, "mean_absolute_difference_in_changes_between_members_as_percent_of_their_mean_size": 19.4}}}]}